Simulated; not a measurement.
{"material": "amorphous Si₀.₉Nb₀.₁O₂.₀₅ on Si", "family": "amorphous insulators on silicon, germanium and other cubic channels", "design": {"channel": "Si", "host": "Si", "guest": "Nb", "share": 0.1, "nitrogen": 0}, "what": "one cell of amorphous Si₀.₉Nb₀.₁O₂.₀₅", "formula": "Nb4O76Si33", "method": "Quenched from the melt with the learned potential PET-MAD, which also gave the vibrations, and relaxed with its cell in r²SCAN (our DFT code). The gap with vibrations is from one snapshot, so its difference from the gap at rest is noisy. A gap is at Γ. It passes over one filled level for every 20 anions, and up to as many empty ones that are spread over fewer than ten atoms. The optical permittivity is from r²SCAN in VASP.", "check_against_measurements": {"summary": "This method failed its check, against internal photoemission from one group on 12 channels and photoemission from seven groups on silicon. Between channels, a change in the insulator's conduction edge over the channel's valence edge was 0.68 eV off (root mean square), where 0.5 was allowed and predicting no change gives 0.70. A change of insulator was 0.69 eV off for electrons, against 0.64, and 0.87 for holes, against 0.92. Without silica, both were about twice as far off as predicting no change. Against internal photoemission, the conduction edges of insulators other than silica lay 0.5 eV too low on silicon, on average, and 0.5 eV too high on germanium. Barriers for holes were 0.7 eV too high on average, and Al₂O₃'s and HfO₂'s on silicon 0.9 to 2.3 eV too high. Nine of the alloy channels weren't compared, SiGe among them. The channel's gap, which the barrier for electrons subtracts, is unchecked, as are the density, the permittivity and the bonds.", "properties": {}}, "caveats": ["By our own rule, a cell is partly crystallised if its cations' strongest Bragg peak is over half a perfect crystal's. Glassy ones have 0.15 to 0.4 of it, and some lie between.", "The hybrid's gaps of these glasses can miss those of real films by about 2 eV either way. Silica's is 9.9 eV against a measured 8.9 (Afanas'ev and Stesmans, 2000)."], "quench_ps": 13.8, "partly_crystallised": false, "density_g_cm3": 2.302, "optical_permittivity_zz": 2.193, "gap_ev": {"r2scan": 5.134, "hse06": 6.334, "dielectric_dependent_pbe0": 9.23, "dielectric_dependent_pbe0_with_vibrations": 9.283}, "cations": {"Nb": {"anions_around": 4.75, "median_bond_angstrom": 1.927}, "Si": {"anions_around": 4.0, "median_bond_angstrom": 1.622}}, "largest_force_left_ev_angstrom": 0.023, "structure_from_learned_potential": {"lattice_angstrom": [[12.112, 0.0, 0.0], [0.0, 12.112, 0.0], [0.0, 0.0, 12.112]], "sites_fractional": [["O", 0.1725, 0.9734, 0.4769], ["O", 0.5921, 0.0948, 0.3476], ["O", 0.8017, 0.0723, 0.2817], ["Si", 0.8867, 0.6634, 0.6619], ["O", 0.9629, 0.5812, 0.1537], ["Si", 0.382, 0.2977, 0.1224], ["Si", 0.4897, 0.4574, 0.2411], ["O", 0.7508, 0.2013, 0.445], ["O", 0.365, 0.501, 0.25], ["O", 0.5426, 0.5127, 0.1321], ["O", 0.3525, 0.922, 0.1076], ["O", 0.1742, 0.4186, 0.5858], ["O", 0.2928, 0.3813, 0.4085], ["O", 0.6391, 0.7241, 0.8756], ["O", 0.8612, 0.5816, 0.7642], ["Si", 0.3081, 0.9931, 0.2095], ["Si", 0.1143, 0.1817, 0.8448], ["Si", 0.9204, 0.8525, 0.6462], ["O", 0.3116, 0.8091, 0.5021], ["Si", 0.877, 0.5083, 0.2304], ["O", 0.4037, 0.076, 0.2528], ["Si", 0.9281, 0.0506, 0.8134], ["Si", 0.3366, 0.2844, 0.4887], ["Si", 0.7091, 0.1564, 0.3274], ["O", 0.8564, 0.5824, 0.3388], ["O", 0.9884, 0.3381, 0.5415], ["O", 0.1026, 0.2252, 0.3621], ["O", 0.3366, 0.4985, 0.7281], ["Si", 0.0957, 0.7976, 0.0129], ["O", 0.9848, 0.1346, 0.1614], ["O", 0.8136, 0.4095, 0.455], ["O", 0.9001, 0.5896, 0.5515], ["Nb", 0.1438, 0.6825, 0.2496], ["O", 0.6151, 0.3648, 0.5054], ["O", 0.0138, 0.1042, 0.5389], ["O", 0.5501, 0.4942, 0.3527], ["Si", 0.9449, 0.6086, 0.0207], ["O", 0.6108, 0.7335, 0.0663], ["Si", 0.5583, 0.3045, 0.8473], ["O", 0.5695, 0.3825, 0.9563], ["O", 0.4942, 0.5246, 0.5749], ["Nb", 0.1868, 0.5205, 0.6832], ["O", 0.4306, 0.8016, 0.942], ["O", 0.8995, 0.9447, 0.7385], ["O", 0.2756, 0.6959, 0.2051], ["Si", 0.8158, 0.5415, 0.4607], ["Si", 0.2923, 0.9258, 0.4386], ["Si", 0.7947, 0.2667, 0.7613], ["Nb", 0.1433, 0.2118, 0.2251], ["O", 0.104, 0.2534, 0.7338], ["O", 0.7713, 0.8694, 0.9849], ["O", 0.4635, 0.207, 0.8546], ["Si", 0.2368, 0.6992, 0.4873], ["O", 0.2751, 0.2885, 0.2012], ["Si", 0.7392, 0.3151, 0.5111], ["Si", 0.4398, 0.4378, 0.6631], ["O", 0.1998, 0.0676, 0.1832], ["O", 0.2144, 0.8387, 0.9645], ["O", 0.9686, 0.899, 0.5309], ["O", 0.9071, 0.3779, 0.255], ["O", 0.9975, 0.8745, 0.9664], ["O", 0.4027, 0.003, 0.4541], ["O", 0.8801, 0.0434, 0.9397], ["O", 0.0263, 0.2213, 0.9408], ["Si", 0.5284, 0.7117, 0.9576], ["Si", 0.9209, 0.0362, 0.2363], ["O", 0.1549, 0.5251, 0.2928], ["O", 0.4751, 0.5888, 0.9467], ["O", 0.0552, 0.6727, 0.977], ["O", 0.7105, 0.2598, 0.2389], ["O", 0.8671, 0.1559, 0.7617], ["Si", 0.2753, 0.4971, 0.3474], ["O", 0.6801, 0.2519, 0.8293], ["Si", 0.5849, 0.4931, 0.4814], ["O", 0.1379, 0.7316, 0.4001], ["Si", 0.3652, 0.1445, 0.9241], ["O", 0.939, 0.4957, 0.9521], ["O", 0.0625, 0.0608, 0.8147], ["O", 0.872, 0.3664, 0.8032], ["O", 0.2376, 0.2077, 0.5292], ["O", 0.0595, 0.4964, 0.7737], ["O", 0.7632, 0.293, 0.6371], ["O", 0.3938, 0.3333, 0.5977], ["Si", 0.4594, 0.0964, 0.3723], ["O", 0.2407, 0.1825, 0.8884], ["O", 0.3033, 0.5953, 0.4362], ["Si", 0.9333, 0.4815, 0.8194], ["O", 0.3633, 0.0093, 0.9139], ["Si", 0.8005, 0.3372, 0.1783], ["O", 0.767, 0.4682, 0.1576], ["O", 0.4296, 0.2148, 0.4229], ["O", 0.6896, 0.5771, 0.4913], ["O", 0.8093, 0.7725, 0.6341], ["O", 0.8265, 0.6698, 0.0077], ["Si", 0.339, 0.8926, 0.9793], ["Si", 0.7196, 0.7473, 0.9844], ["Si", 0.4908, 0.4743, 0.0147], ["Si", 0.0402, 0.9944, 0.4685], ["O", 0.3771, 0.4033, 0.0366], ["Nb", 0.0855, 0.2409, 0.5732], ["O", 0.3887, 0.1845, 0.0507], ["O", 0.5285, 0.3915, 0.7502], ["O", 0.483, 0.325, 0.2083], ["O", 0.9938, 0.7444, 0.6881], ["O", 0.0846, 0.7908, 0.1464], ["O", 0.8967, 0.9437, 0.1442], ["O", 0.8506, 0.2765, 0.0684], ["Si", 0.8856, 0.9312, 0.0119], ["O", 0.9993, 0.0005, 0.3384], ["O", 0.1911, 0.6566, 0.6064], ["Si", 0.9782, 0.2373, 0.0632], ["O", 0.2803, 0.9063, 0.3069], ["O", 0.071, 0.3111, 0.1229]]}, "structure_after_r2scan": {"lattice_angstrom": [[11.915, -0.339, 0.321], [-0.339, 12.341, 0.193], [0.321, 0.193, 12.356]], "sites_fractional": [["O", 0.1537, 0.9653, 0.484], ["O", 0.5881, 0.0967, 0.3673], ["O", 0.7933, 0.0692, 0.2893], ["Si", 0.8896, 0.6645, 0.658], ["O", 0.9683, 0.5712, 0.1371], ["Si", 0.3814, 0.3024, 0.1206], ["Si", 0.5102, 0.4559, 0.2242], ["O", 0.7667, 0.2036, 0.4453], ["O", 0.3932, 0.5129, 0.2465], ["O", 0.561, 0.5074, 0.1087], ["O", 0.3339, 0.9361, 0.1111], ["O", 0.1713, 0.4088, 0.5787], ["O", 0.3065, 0.3933, 0.4058], ["O", 0.6425, 0.7353, 0.8947], ["O", 0.8696, 0.5711, 0.7523], ["Si", 0.3006, 0.003, 0.2156], ["Si", 0.1087, 0.1748, 0.8503], ["Si", 0.9025, 0.8538, 0.6568], ["O", 0.2993, 0.8109, 0.4972], ["Si", 0.8881, 0.502, 0.228], ["O", 0.4092, 0.0757, 0.2526], ["Si", 0.9108, 0.0446, 0.8217], ["Si", 0.3337, 0.2866, 0.4758], ["Si", 0.7104, 0.1558, 0.3397], ["O", 0.885, 0.5755, 0.3334], ["O", 0.9751, 0.322, 0.5753], ["O", 0.0828, 0.2419, 0.3567], ["O", 0.3444, 0.4873, 0.7074], ["Si", 0.0969, 0.7968, 0.0118], ["O", 0.9803, 0.1414, 0.1681], ["O", 0.8383, 0.4126, 0.4685], ["O", 0.9077, 0.6059, 0.5432], ["Nb", 0.1603, 0.6793, 0.2465], ["O", 0.6313, 0.3571, 0.4935], ["O", 0.0114, 0.1052, 0.5486], ["O", 0.5791, 0.4761, 0.3305], ["Si", 0.9391, 0.6043, 0.0118], ["O", 0.5996, 0.7257, 0.0821], ["Si", 0.5529, 0.3174, 0.8326], ["O", 0.5589, 0.4104, 0.9221], ["O", 0.499, 0.507, 0.5434], ["Nb", 0.193, 0.5083, 0.6719], ["O", 0.4379, 0.818, 0.9617], ["O", 0.8812, 0.9389, 0.7511], ["O", 0.2973, 0.7114, 0.2106], ["Si", 0.8351, 0.542, 0.4566], ["Si", 0.2753, 0.9271, 0.4403], ["Si", 0.7903, 0.262, 0.7613], ["Nb", 0.1375, 0.2212, 0.2278], ["O", 0.1164, 0.2494, 0.741], ["O", 0.7787, 0.8536, 0.0237], ["O", 0.4515, 0.2231, 0.8529], ["Si", 0.2343, 0.6949, 0.4787], ["O", 0.2778, 0.2975, 0.2097], ["Si", 0.7544, 0.3121, 0.5136], ["Si", 0.4439, 0.425, 0.6405], ["O", 0.1961, 0.0795, 0.2006], ["O", 0.22, 0.8413, 0.9607], ["O", 0.9372, 0.9093, 0.5389], ["O", 0.9139, 0.3745, 0.254], ["O", 0.0066, 0.8847, 0.985], ["O", 0.383, 0.0117, 0.456], ["O", 0.8696, 0.031, 0.9499], ["O", 0.0193, 0.2136, 0.9445], ["Si", 0.5237, 0.722, 0.9729], ["Si", 0.9169, 0.0402, 0.247], ["O", 0.1758, 0.5253, 0.2827], ["O", 0.4601, 0.6039, 0.9552], ["O", 0.0445, 0.6837, 0.9629], ["O", 0.7097, 0.2551, 0.2489], ["O", 0.8507, 0.1486, 0.7746], ["Si", 0.2943, 0.5055, 0.3403], ["O", 0.6716, 0.26, 0.832], ["Si", 0.6006, 0.479, 0.4582], ["O", 0.1355, 0.7176, 0.3954], ["Si", 0.3597, 0.1496, 0.9293], ["O", 0.9325, 0.4966, 0.9421], ["O", 0.0478, 0.0608, 0.815], ["O", 0.8747, 0.3594, 0.7978], ["O", 0.2247, 0.2102, 0.5083], ["O", 0.0673, 0.4883, 0.7718], ["O", 0.7576, 0.28, 0.6388], ["O", 0.3891, 0.3195, 0.5876], ["Si", 0.4521, 0.1007, 0.3723], ["O", 0.2314, 0.1689, 0.8983], ["O", 0.3114, 0.6038, 0.4258], ["Si", 0.9348, 0.4763, 0.8134], ["O", 0.3718, 0.0188, 0.9202], ["Si", 0.8036, 0.3342, 0.1853], ["O", 0.7703, 0.4615, 0.17], ["O", 0.4242, 0.2208, 0.4064], ["O", 0.7037, 0.5688, 0.4712], ["O", 0.798, 0.7598, 0.6502], ["O", 0.816, 0.6543, 0.0118], ["Si", 0.3409, 0.9029, 0.9868], ["Si", 0.7171, 0.7388, 0.0043], ["Si", 0.4886, 0.4848, 0.0032], ["Si", 0.0247, 0.9992, 0.4771], ["O", 0.3753, 0.4079, 0.0377], ["Nb", 0.0836, 0.2389, 0.5882], ["O", 0.3784, 0.1922, 0.0515], ["O", 0.5359, 0.3849, 0.7211], ["O", 0.4894, 0.3272, 0.1939], ["O", 0.9907, 0.7569, 0.6821], ["O", 0.0944, 0.7724, 0.1412], ["O", 0.903, 0.9478, 0.1596], ["O", 0.8528, 0.2794, 0.0754], ["Si", 0.8901, 0.9297, 0.0316], ["O", 0.9904, 0.0119, 0.3496], ["O", 0.1875, 0.6424, 0.5967], ["Si", 0.9799, 0.2395, 0.0664], ["O", 0.2659, 0.9132, 0.3112], ["O", 0.0803, 0.3129, 0.1125]]}, "run_times": ["r²SCAN and HSE06 on the channel's crystal in our DFT code (8 atoms): 26 s on 16 vCPUs (Intel Xeon).", "melt, quench and vibrations of the glass with PET-MAD, 6 runs (113 atoms): 2,603 to 3,051 s each on 4 vCPUs (AMD EPYC).", "r²SCAN relaxation of the glass in our DFT code, 6 runs (113 atoms): 96 to 999 s each on 16 vCPUs (AMD EPYC, Intel Xeon).", "levels of the glass in our DFT code, once with HSE06 and twice with dielectric-dependent PBE0, 6 runs (113 atoms): 192 to 512 s each on 16 vCPUs (AMD EPYC, Intel Xeon).", "melt and quench of the insulator on the channel with PET-MAD, 10 runs (229 atoms): 952 to 2,413 s each on 16 vCPUs (AMD EPYC).", "r²SCAN relaxation of the stack in our DFT code, 10 runs (229 atoms): 85 to 433 s each on 16 vCPUs (AMD EPYC, Intel Xeon)."]}